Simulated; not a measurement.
{"formula": "Pb5ZrTi4O15", "space_group": "Cmm2", "property": "point defect", "of": {"defect": "Tl on Pb's site", "site": ["Pb", "2a", 0, 0, 0]}, "method": {"name": "HSE06 supercell at one k-point, with the atoms held where r²SCAN left them after a search in PBEsol, and corrected for its size", "program": "VASP 6.6.1, with our DFT code for the band gap and the permittivities, and pydefect 0.10.1 for the correction"}, "notes": ["Spin–orbit coupling is left out, and could move a level in the 6p shell of Tl by half an eV or more, though hardly one in its 6s shell.", "Only the nearest neighbours are listed, so longer bonds may be left out.", "In such a compound of Pb and Ti, HSE06's gap may be too wide as well as too narrow, and the levels' depths err with it.", "The remaining notes are on the crystal's structure and ground state.", "The gap in r²SCAN is typically 20 to 30% too narrow, by our tests."], "values": {"host_band_gap_eV": 3.21, "stable_charges": [1, -1], "transition_levels": [{"charges": "+1/-1", "above_valence_band_eV": 0.66, "below_conduction_band_eV": 2.54}]}, "structure": {"cell": {"a": 5.526, "b": 27.645, "c": 4.381}, "sites": [["Pb", "2a", 0, 0, 0], ["Pb", "4e", 0, 0.2004, -0.0056], ["Pb", "4e", 0, 0.3974, 0.9962], ["Zr", "2b", 0, 0.5, 0.4433], ["Ti", "4e", 0, 0.1025, 0.4478], ["Ti", "4e", 0, 0.2991, 0.4461], ["O", "2b", 0, 0.5, 0.8924], ["O", "4c", 0.25, 0.25, 0.3507], ["O", "4e", 0, 0.103, 0.8459], ["O", "4e", 0, 0.2997, 0.8443], ["O", "8f", 0.2403, 0.0529, 0.3517], ["O", "8f", 0.2484, 0.3485, 0.3477]], "relaxed_in": "r²SCAN", "starting_structure": "a calculated one from the Materials Project"}, "ground_state": {"method": "r²SCAN", "program": "our DFT code", "energy_above_hull_meV_per_atom": 10, "magnetic_order": "none"}, "notes_on_the_results": {"notes": ["Charges from +1 to −1 were calculated, in a supercell of 100 atoms whose images lie 10.4 Å apart. There, at one mean-value k-point, away from Γ, VASP relaxed ten defect structures with PBEsol, and then, with r²SCAN, the best at each charge that the defect held. A relaxation stops, often at its first step in the second functional, once it is predicted to gain under 4 meV more in the first or 8 meV in the second, and that gain is counted. One that runs out of steps may have up to 50 meV left. The size correction (after Kumagai and Oba) uses a static permittivity of 19 to 84 by axis. Of three sites it is on the one that is lowest at a charge of −1, by 0.15 and 0.20 eV in PBEsol. Its other charges were started only there, and on another site its levels may differ.", "VASP then ran HSE06 on four of the defect's structures and on the perfect cell, with the atoms held. Those are the states that were stable in r²SCAN or might become so, and the hybrid hasn't tested any other charge. The valence-band top is the perfect cell's highest level, moved by r²SCAN's step from its k-point to the true top, and the gap of 3.2 eV is HSE06's by our DFT code. These values leave out spin–orbit coupling, which narrows the ground state's gap by 0.03 eV.", "As the Fermi level rises through the gap, the defect's charge goes from +1 to −1. (+1/−1) lies 0.66 eV above the valence-band top and 2.54 eV below the conduction-band bottom. It takes more than one electron at once (negative U), and there the charge 0 lies 0.28 eV higher.", "Counting from the valence-band top, the study from r²SCAN's energies, in the same gap, has (+1/−1) at 0.56 eV.", "At a charge of −1, it has 12 O at 2.80 to 3.24 Å, where Pb had 8 O at 2.50 to 2.93 Å, and lies 0.3 Å off the site. At a charge of +1, it has 8 O at 2.29 to 2.76 Å, where Pb had 8 O at 2.50 to 2.93 Å."], "on_the_method": {"known_error": "Only two deep acceptors' levels were checked, which were 0.06 and 0.13 eV deeper than measured."}}, "run_times": {"this_property": ["Our DFT code, r²SCAN single point (25 atoms, 30 k-points): 22 s on 4 vCPUs (AMD EPYC).", "Our DFT code, HSE06 single point with band energies (25 atoms, 30 k-points, bands at 4 k-points): 4.1 min on 16 vCPUs (AMD EPYC).", "Our DFT code, r²SCAN single point with band energies (25 atoms, 72 k-points, bands at 4 k-points): 44 s on 4 vCPUs (AMD EPYC).", "Our DFT code, r²SCAN DFPT Γ-point phonons, permittivity and Born charges with their ground state (25 atoms, 30 k-points, further k-points of its own for the field's response): 2.4 min on 16 vCPUs (AMD EPYC).", "Our DFT code, r²SCAN DFPT Γ-point phonons with their ground state (25 atoms, 100 k-points): 3.1 min on 16 vCPUs (AMD EPYC).", "pydefect, finite-size charge corrections, 18 runs: 2 to 6 s each on 4 vCPUs (AMD EPYC), summing to 59 s.", "Its runs, timed or not, include those on the perfect crystal, and the semilocal search for the defect's structures."]}}